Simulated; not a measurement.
{"formula": "CaMg6NiO8", "space_group": "P4/mmm", "property": "relaxed structure and formation energy", "method": {"name": "r²SCAN+U (U = 2.4 eV on Ni)", "program": "dft", "known_error": "On oxides and halides with a U in our tests, it missed measured formation enthalpies by 0.03 eV per atom and volumes by 1% on average. Its competing phases and elements may have used any of our builds. Put on one zero, their energies agreed within 0.13 meV per atom in nine of ten, but about one magnetic run in fifty ended in another state."}, "notes": ["A learned potential took the relaxation's first steps, and DFT finished it. No distortion of lower symmetry was looked for, except any that an order of spins or orbitals brings, so the crystal may be unstable against one.", "The hull is built from a list of measured and predicted phases of these elements, in the same method. Most of those were relaxed by a learned potential and then loosely by DFT, which in a few left the potential's cell as it was.", "The energies of the metals with a U, and of O₂, F₂ and Cl₂, each have a shift that is fitted to measured formation enthalpies.", "A label such as Mg1 counts that element's sites, in the structure's order.", "The formation energy is relative to fcc Ca, hcp Mg, Ni's fitted energy and O₂'s fitted energy.", "In our tests on oxides of divalent Mn or Ni, the gap in r²SCAN with a U was mostly too narrow, by up to 1.8 eV.", "r²SCAN+U can choose the wrong magnetic order, or give one to a crystal that really has none."], "structure": {"cell": {"a": 4.313, "c": 8.536}, "sites": [["Ca", "1a", 0, 0, 0], ["Mg", "1b", 0, 0, 0.5], ["Mg", "1d", 0.5, 0.5, 0.5], ["Mg", "4i", 0, 0.5, 0.2549], ["Ni", "1c", 0.5, 0.5, 0], ["O", "2e", 0, 0.5, 0.5], ["O", "2f", 0, 0.5, 0], ["O", "2g", 0, 0, 0.2647], ["O", "2h", 0.5, 0.5, 0.2506]], "relaxed_in": "r²SCAN+U (U = 2.4 eV on Ni)", "before_relaxation": {"source": "a calculated one from the Materials Project", "space_group": "P4/mmm", "cell": {"a": 4.361, "c": 8.624}, "sites": [["Ca", "1a", 0, 0, 0], ["Mg", "1b", 0, 0, 0.5], ["Mg", "1d", 0.5, 0.5, 0.5], ["Mg", "4i", 0, 0.5, 0.2544], ["Ni", "1c", 0.5, 0.5, 0], ["O", "2e", 0, 0.5, 0.5], ["O", "2f", 0, 0.5, 0], ["O", "2g", 0, 0, 0.2643], ["O", "2h", 0.5, 0.5, 0.2496]]}}, "values": {"formation_energy_eV_per_atom": -2.78, "energy_above_hull_meV_per_atom": 78, "band_gap_eV": 3.61, "density_g_per_cm3": 3.9, "volume_Å3_per_atom": 9.92, "magnetic_order": "antiferromagnetic", "kind_of_order_is_decided_in_this_method": true, "net_moment_μB_per_formula_unit": 0.0, "dimensions_of_bonding": 3, "is_polar": false, "nearest_neighbours_Å": {"Mg–O": 2.01, "Ni–O": 2.14, "Ca–O": 2.16}, "neighbours": {"Ca": "6 O (4 at 2.16 and 2 at 2.26 Å) [CaO₆ octahedron]", "Mg1": "6 O (2 at 2.01 and 4 at 2.16 Å) [MgO₆ octahedron]", "Mg2 and Mg3": "6 O at 2.09 to 2.18 Å [MgO₆ octahedron]", "Ni": "6 O (2 at 2.14 and 4 at 2.16 Å) [NiO₆ octahedron]", "O1": "6 Mg (2 at 2.09 and 4 at 2.16 Å)", "O2": "2 Ca at 2.16 Å, 2 Ni at 2.16 Å and 2 Mg at 2.18 Å", "O3": "5 Mg (1 at 2.01 and 4 at 2.16 Å) and 1 Ca at 2.26 Å", "O4": "5 Mg (1 at 2.13 and 4 at 2.16 Å) and 1 Ni at 2.14 Å"}, "shortest_distances_of_other_pairs_Å": {"Mg–Mg": 3.0, "Ca–Ni": 3.05, "Ca–Mg": 3.06, "Mg–Ni": 3.06}, "lowest_mixture_of_other_formulas": [{"formula": "Mg3NiO4", "space_group": "Pm-3m", "share_of_atoms": 0.5, "formation_energy_eV_per_atom": -2.607, "structure_is_from": "the Materials Project"}, {"formula": "MgO", "space_group": "Fm-3m", "share_of_atoms": 0.375, "formation_energy_eV_per_atom": -3.047, "structure_is_from": "the Materials Project"}, {"formula": "CaO", "space_group": "Fm-3m", "share_of_atoms": 0.125, "formation_energy_eV_per_atom": -3.293, "structure_is_from": "the Materials Project"}], "energy_above_that_mixture_meV_per_atom": 78}, "notes_on_the_results": {"notes": ["Through its 6 O, Ca shares edges with 8 Mg and 4 Ni, and corners with 4 Ca (Ca–O–Ca 180°) and 2 Mg. Through its 6 O, Mg1 shares edges with 12 Mg, and corners with 2 Ca and 4 Mg (Mg–O–Mg 180°). Through its 6 O, Mg2 shares edges with 12 Mg, and corners with 4 Mg (Mg–O–Mg 180°) and 2 Ni. Through its 6 O, Mg3 shares edges with 2 Ca, 8 Mg and 2 Ni, and corners with 6 Mg (Mg–O–Mg 176 to 180°). Through its 6 O, Ni shares edges with 4 Ca and 8 Mg, and corners with 2 Mg and 4 Ni (Ni–O–Ni 180°).", "Occupations of the d shells' natural orbitals, out of 1 for each spin, with U = 2.4 eV on Ni: Ni, majority 1.00 × 4, 0.99 and minority 1.00 × 3, 0.16, 0.15.", "Whether the band gap is direct is left open, since the calculated cell, of 32 atoms, is nearly 16 copies of a smaller one, whose bands it folds together."]}, "run_times": {"relaxation_and_ground_state": ["The learned potential PET-OMat, first guess at the structure, which DFT may not use (16 atoms): 11 s on 4 vCPUs (AMD EPYC).", "r²SCAN+U single point, 10 runs: from 7 s (16 atoms, 75 k-points, light settings) to 24 s (32 atoms, 32 k-points, spin-polarised, light settings) on 4 vCPUs (AMD EPYC), summing to 2.7 min.", "r²SCAN+U single point (32 atoms, 147 k-points, spin-polarised): 14 s on 16 vCPUs (AMD EPYC).", "r²SCAN+U relaxation (16 atoms, 64 k-points, spin-polarised, 5 steps): 10 s on 16 vCPUs (AMD EPYC).", "r²SCAN+U single point with band energies, 2 runs (32 atoms, 147 k-points, spin-polarised): 16 s (bands at 14 k-points) and 27 s (bands at 40 k-points) on 16 vCPUs (AMD EPYC).", "Together these used 29 vCPU-minutes."]}}